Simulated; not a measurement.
{"formula": "MnGaSe3", "space_group": "C2/m", "property": "magnetocrystalline anisotropy and orbital moments", "method": {"name": "r²SCAN with spin–orbit coupling, in the projected form, by second variation", "program": "dft", "known_error": "Our tests hardly cover such a crystal, and so don't give its error. r²SCAN has no unique form for spins that can tilt. On 60 random magnets with small cells, in the DFT code but with older PAW data and coarser k-meshes, the spin–orbit part in its multicollinear form, which we trust less, differed from the projected form's by a median of 21%, and had the other sign for 6. In the projected form, second variation came within 10% of self-consistent runs for 56 of the 58 of those that had both."}, "notes": ["In the calculated order, spins are opposed in all of the Mn–Mn pairs at 3.54 Å and in none at 3.67 Å. The real crystal's pattern can be another.", "The anisotropy is for 0 K, and includes the dipolar energy. We haven't tested the orbital moments against measurements.", "An element's sites are numbered as they come in the structure.", "The remaining notes are on the crystal's structure and ground state.", "r²SCAN+rVV10 can choose the wrong magnetic order, or give one to a crystal that really has none."], "caution": "Some of these results are doubtful; see the notes after them.", "structure": {"cell": {"a": 13.051, "b": 3.671, "c": 10.048, "beta": 95.28}, "sites": [["Mn", "4i", 0.1491, 0, 0.4129], ["Ga", "4i", 0.4334, 0, 0.1969], ["Se", "4i", 0.1391, 0, 0.9196], ["Se", "4i", 0.3533, 0, 0.4199], ["Se", "4i", 0.382, 0, 0.7547]], "relaxed_in": "r²SCAN+rVV10", "starting_structure": "a calculated one from the Alexandria database"}, "values": {"anisotropy_constant_MJ_per_m3": 0.31, "anisotropy_energy_meV_per_magnetic_atom": 0.24, "easy_axis": "[1 0 −0.29]", "hard_axis": "b", "direction_is_clear_of_the_known_error": null, "orbital_moments_μB": {"spins along [1 0 −0.29]": {"Mn": 0.023, "Se2": 0.008, "Se3": 0.011}, "spins along [0.24 0 1]": {"Mn": 0.019, "Se2": 0.004, "Se3": 0.007}}}, "ground_state": {"method": "r²SCAN+rVV10", "program": "dft", "energy_above_hull_meV_per_atom": 90, "magnetic_order": "antiferromagnetic"}, "notes_on_the_results": {"notes": ["These values may be far off, even in sign, since it is an insulator whose Mn has 4 of one spin's d orbitals, and none of the other's, over 80% full.", "Spin–orbit coupling is added to the collinear state by second variation. In r²SCAN the spin moments within atomic spheres are Mn ±3.82, Se2 ±0.10, Se3 ±0.11 μB. Without spin–orbit coupling, and on a rough k-mesh, the gap is about 0.2 eV.", "The easiest direction comes out as [1 0 −0.29]. Spins along [0.24 0 1] cost 0.235 meV per magnetic atom more, and along b, the hardest, 0.389. The barrier between the first two is K = 0.314 MJ/m³, to within about 0.001 from the k-points and their smearing. In our tests on insulators semilocal functionals have missed by as much as this K, so which direction is easiest is in some doubt.", "In meV per magnetic atom, the energy along [0.24 0 1] less that along [1 0 −0.29] is made of +0.227 from spin–orbit coupling in second variation and +0.009 from the dipolar fields between the atoms (without a sample's shape). Half the change in each element's spin–orbit energy is Mn +0.090, Ga +0.004, Se +0.135. That splits what two elements cause together equally between them, and would add up to the first part if second order were exact.", "Orbital moments are means over a site's atoms, projected on orthogonalised (Löwdin) atomic orbitals, in second variation, and positive where parallel to the atom's spin.", "The dipolar part is summed over the spin density of the run without spin–orbit coupling. It leaves out each atom's field on itself, taking an atom to be all the points that lie nearest to it. With touching spheres as the atoms, it would be +0.014 meV per magnetic atom, in place of +0.009.", "In its projected form, r²SCAN sees the spin density only along the direction that is being tested, so a tilt of the spins away from that direction has no exchange field.", "The finest k-mesh has 320 points, with a smearing of 0.05 eV. The directions are compared by their free energies at that smearing. The PAW data and the cutoff, of 528 eV, are the defaults of the DFT code.", "The remaining notes are on the crystal's structure and ground state.", "Another structure of this formula, one built by analogy with a form of GaCrSe₃, in space group Pnma, lies 56 meV per atom below the crystal.", "Calculated moments can open a gap as narrow as this crystal's in one that is really a metal, as r²SCAN's do in TaSe₂, though a real gap may also be wider."]}, "run_times": {"this_property": ["r²SCAN single point (20 atoms, 40 k-points, spin-polarised): 33 s on 8 vCPUs (Intel Xeon).", "NumPy and SciPy, dipolar sum over the spin density: 14 s on 8 vCPUs (Intel Xeon).", "r²SCAN single point with force-theorem magnetic anisotropy, continued from the converged state, 2 runs (20 atoms, 40 k-points, spin-polarised): 2.5 min and 7.8 min (320-point k-mesh for the non-self-consistent bands) on 8 vCPUs (Intel Xeon).", "Together these used 88 vCPU-minutes."]}}